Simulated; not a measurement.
{"formula": "AgIn(SeO4)2", "space_group": "C2/m", "property": "lattice thermal conductivity", "of": {"temperature_K": 600}, "method": {"name": "the phonons' Boltzmann equation with three-phonon, four-phonon and isotope scattering, and wave-like tunnelling between branches, on forces from r²SCAN", "program": "The DFT code, phono3py 4.13 and FourPhonon 1.3, with our own scripts for the force constants", "known_error": "In our tests near 300 K, some in PBEsol, crystals that were too anharmonic for this method or had imaginary modes came out at 0.3 to 4 times the measured value."}, "notes": ["The crystal is taken as perfectly ordered, and any mixing of its elements on one kind of site, as in a solid solution, would usually lower the conductivity, and greatly if their masses differ widely.", "An element's sites are numbered in the order in which the structure lists them.", "Wavevectors q are in the reciprocal axes of the conventional cell.", "The remaining notes are on the crystal's structure and ground state.", "r²SCAN puts Cu's and Ag's filled d levels too high, so such a compound's gap is typically 0.8 to 1.5 eV too narrow, and can close."], "caution": "Some of these results are doubtful; see the notes after them.", "structure": {"cell": {"a": 8.428, "b": 5.609, "c": 7.409, "beta": 89.22}, "sites": [["Ag", "2a", 0, 0, 0], ["In", "2c", 0, 0, 0.5], ["Se", "4i", 0.3625, 0, 0.2715], ["O", "4i", 0.2494, 0, 0.4555], ["O", "4i", 0.273, 0, 0.0809], ["O", "8j", 0.021, 0.2602, 0.715]], "relaxed_in": "r²SCAN", "starting_structure": "a calculated one, made by putting other elements into a structure from the Materials Project or the Crystallography Open Database and relaxing it with the learned potential PET-OMat"}, "values": {"conductivity_W_per_m_K": null}, "ground_state": {"method": "r²SCAN", "program": "dft", "energy_above_hull_meV_per_atom": 1, "magnetic_order": "none"}, "notes_on_the_results": {"notes": ["The conductivity isn't settled, since the calculation gives its phonons a mean width of 15.1% of their frequencies, counting none as over 100%, which is too wide for the method, whose limit is 8%. That width may be the method's error, since the crystal has stiff bonds, with phonons up to 958 cm⁻¹, and where such bonds swing, as in a molecular ion, this method can overstate four-phonon scattering. Without four-phonon scattering, whose calculated rates are unsure once they are so high, the mean width would be 7.5%. The fitted force constants give no imaginary phonon.", "The solution itself came to 0.79 W/(m K), as a mean over directions. That and the figures below may be far off, and count as no values. In our tests, crystals that were too anharmonic mostly came out at 0.4 to 0.9 times their measured conductivities, but CuI at 4 times. The force constants were fitted to the forces in 118 randomly displaced supercells, with Born charges found by perturbation theory with r²SCAN.", "By direction, the solution came to 0.69 W/(m K) along a, 1.02 along b and 0.66 along c, and its principal values are 0.59, 0.76 and 1.02. The lowest lies 39° from the normal to a and b.", "The heat capacity is 2.58 MJ/(m³ K). In displacements as large as classical thermal motion's, the cubic forces are 23% of the harmonic ones. The strongest bonds set that figure, which says little of a loosely held atom. Over all the modes, most of which carry little heat, the phonons' widths are on average 15.1% of their frequencies, and would be 7.5% without four-phonon scattering. Four-phonon collisions make 44% of the scattering of those that carry the heat.", "Half of the heat is carried by phonons below 56 cm⁻¹, and nine tenths below 349, in a spectrum that reaches 958 and whose widest gap runs from 505 to 764. Half is carried by free paths of over 0.94 nm, in modes that hold 3.3% of the heat capacity. Half is carried by phonons that are faster than 1.6 km/s, and half by those that live longer than 0.59 ps. These medians follow whichever modes still carry the heat, so more scattering can raise them.", "By frequency, in steps of 50 cm⁻¹ from zero, the shares of the heat are 46, 21, 11, 7, 3, 1, 1, 2, 1 and 2%, with 4% above 500. By branch, counted from the lowest at each wavevector, the first 6 carry 18, 21, 12, 10, 4 and 2%, and the other 30 together 34%.", "These are the 8 modes with the largest shares of the heat on this mesh of 630 wavevectors, each with its number of equivalent wavevectors, its frequency, speed and lifetime, and their joint share: branch 2 at q = (0, 1/9, 1/7), ×4, 20 cm⁻¹, 2.1 km/s, 7.4 ps, 2.3%; branch 3 at q = (1/5, 0, 0), ×2, 29 cm⁻¹, 3.8 km/s, 2.7 ps, 2.0%; branch 1 at q = (0, 1/9, 0), ×2, 13 cm⁻¹, 2.0 km/s, 11 ps, 1.9%; branch 3 at q = (0, 0, 1/7), ×2, 23 cm⁻¹, 3.6 km/s, 3.2 ps, 1.7%; branch 2 at q = (1/5, 0, 0), ×2, 16 cm⁻¹, 1.9 km/s, 9.1 ps, 1.6%; branch 2 at q = (0, 1/9, 0), ×2, 17 cm⁻¹, 2.6 km/s, 5.4 ps, 1.5%; branch 2 at q = (1/5, 1/9, 0), ×4, 24 cm⁻¹, 2.2 km/s, 3.7 ps, 1.4%; branch 2 at q = (0, 0, 1/7), ×2, 15 cm⁻¹, 2.3 km/s, 6.5 ps, 1.4%. The modes nearest Γ also stand for the longer waves that the mesh misses, so their shares, and those of the lowest frequencies, depend on the mesh. The four-phonon rates are sampled at random, so the lifetime and share of a mode that is scattered mostly that way can be far off.", "It would be 44% higher without four-phonon scattering, the same with one isotope of each element, and the same by relaxation times, which treat every collision as resisting the flow. Tunnelling between modes gives 60% of it, or 0.47 W/(m K), which is left out of the shares of the heat above. Our own correction for the longest sound waves, which phono3py's mesh samples poorly, gives 4% of the conductivity. In grains of 100 nm, whose walls scatter every phonon, it is 0.78 W/(m K), or 99% as much. That includes 0.47 W/(m K) of tunnelling, which was calculated again with the walls' scattering added to the modes' widths. Of the heat in those grains, tunnelling aside, half is carried below 60 cm⁻¹ and nine tenths below 354, and the lowest three branches carry 49%. With tunnelling, the conductivity within such a grain is 0.68 W/(m K) along a, 1.00 along b and 0.65 along c. Tunnelling isn't calculated again for the mean values without four-phonon scattering and with one isotope of each element, but is held at 0.47 W/(m K).", "By the fitted force constants, the lowest optical mode at Γ is 42 cm⁻¹, moving the atoms mostly along b, with 70% of its kinetic energy on Ag and 18% on O (11% on O2); and the lowest mode of the waves that double the cell, at q = (0, 0, 1/2), is 27 cm⁻¹, with 37% of its kinetic energy on Ag, 27% on O (17% on O3), 19% on Se and 16% on In. Under 40 cm⁻¹ the fit can be off by tens of cm⁻¹, and can hide a weak instability. A mode can be low because its atoms are heavy, so these shares needn't show which atom is held most loosely.", "At 600 K its phonons are strongly damped. Heat then also shifts their frequencies, which is left out, and can change the value by a third or more. The widths and the four-phonon share may be too high, and the conductivity too low, since the crystal has stiff bonds, with phonons up to 958 cm⁻¹, and where such bonds swing, as in a molecular ion, this method can overstate four-phonon scattering.", "A separate calculation of its harmonic spectrum, by frozen waves, found no imaginary mode at its own wavevectors."]}, "run_times": {"this_property": ["Drawing of randomly displaced supercells: 2 s on 4 vCPUs (AMD EPYC).", "r²SCAN single point, 82 runs: from 6 s (48 atoms, 12 k-points) to 18 s (60 atoms, 12 k-points) on 16 vCPUs (AMD EPYC), summing to 16 min.", "r²SCAN single point, 40 runs: from 14 s (36 atoms, 2×2×2 k-mesh) to 29 s (48 atoms, 2×2×2 k-mesh) on 4 vCPUs (AMD EPYC), summing to 15 min.", "r²SCAN DFPT permittivity and Born charges with their ground state (12 atoms, 96 k-points, further k-points of its own for the field's response): 41 s on 16 vCPUs (AMD EPYC).", "phono3py and FourPhonon, phonon Boltzmann transport with three-phonon scattering and randomly sampled four-phonon processes, after a fit of force constants to given forces (12 atoms, 630 three-phonon q-points): 6.2 min on 16 vCPUs (AMD EPYC).", "Together these used 7.0 vCPU-hours."]}}